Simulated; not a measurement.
{"material": "amorphous Y₀.₆Ti₀.₄O₁.₇ on SiGe", "family": "amorphous insulators on silicon, germanium and other cubic channels", "design": {"channel": "SiGe", "host": "Y", "guest": "Ti", "share": 0.4, "nitrogen": 0}, "what": "one cell of amorphous Y₀.₆Ti₀.₄O₁.₇", "formula": "Ti15Y22O63", "method": "Quenched from the melt with the learned potential PET-MAD, which also gave the vibrations, and relaxed with its cell in r²SCAN (our DFT code). The gap with vibrations is from one snapshot, so its difference from the gap at rest is noisy. A gap is at Γ. It passes over one filled level for every 20 anions, and up to as many empty ones that are spread over fewer than ten atoms. The optical permittivity is from r²SCAN in VASP.", "check_against_measurements": {"summary": "This method failed its check, against internal photoemission from one group on 12 channels and photoemission from seven groups on silicon. Between channels, a change in the insulator's conduction edge over the channel's valence edge was 0.68 eV off (root mean square), where 0.5 was allowed and predicting no change gives 0.70. A change of insulator was 0.69 eV off for electrons, against 0.64, and 0.87 for holes, against 0.92. Without silica, both were about twice as far off as predicting no change. Against internal photoemission, the conduction edges of insulators other than silica lay 0.5 eV too low on silicon, on average, and 0.5 eV too high on germanium. Barriers for holes were 0.7 eV too high on average, and Al₂O₃'s and HfO₂'s on silicon 0.9 to 2.3 eV too high. Nine of the alloy channels weren't compared, SiGe among them. The channel's gap, which the barrier for electrons subtracts, is unchecked, as are the density, the permittivity and the bonds.", "properties": {}}, "caveats": ["By our own rule, a cell is partly crystallised if its cations' strongest Bragg peak is over half a perfect crystal's. Glassy ones have 0.15 to 0.4 of it, and some lie between.", "The hybrid's gaps of these glasses can miss those of real films by about 2 eV either way. Silica's is 9.9 eV against a measured 8.9 (Afanas'ev and Stesmans, 2000)."], "quench_ps": 13.8, "partly_crystallised": false, "density_g_cm3": 4.27, "optical_permittivity_zz": 3.978, "gap_ev": {"r2scan": 3.987, "hse06": 5.093, "dielectric_dependent_pbe0": 5.876, "dielectric_dependent_pbe0_with_vibrations": 5.698}, "cations": {"Ti": {"anions_around": 4.933, "median_bond_angstrom": 1.871}, "Y": {"anions_around": 6.682, "median_bond_angstrom": 2.306}}, "largest_force_left_ev_angstrom": 0.048, "structure_from_learned_potential": {"lattice_angstrom": [[11.276, 0.0, 0.0], [0.0, 11.276, 0.0], [0.0, 0.0, 11.276]], "sites_fractional": [["Ti", 0.7161, 0.3406, 0.2762], ["Ti", 0.3743, 0.7362, 0.1068], ["Ti", 0.2152, 0.354, 0.8839], ["Y", 0.1737, 0.5111, 0.6403], ["Y", 0.2349, 0.2904, 0.3441], ["O", 0.4315, 0.7339, 0.2656], ["O", 0.6875, 0.2129, 0.9217], ["Ti", 0.4626, 0.6806, 0.6383], ["O", 0.9155, 0.474, 0.6029], ["O", 0.8271, 0.3026, 0.1676], ["O", 0.4583, 0.2879, 0.5298], ["O", 0.2512, 0.9451, 0.9172], ["O", 0.577, 0.6855, 0.4797], ["Ti", 0.3859, 0.9658, 0.5327], ["O", 0.8061, 0.005, 0.4669], ["O", 0.0073, 0.0105, 0.3482], ["O", 0.8115, 0.7348, 0.5717], ["O", 0.2959, 0.9037, 0.1388], ["Y", 0.7234, 0.1736, 0.5332], ["O", 0.4699, 0.2084, 0.762], ["Y", 0.511, 0.387, 0.7037], ["O", 0.2889, 0.4825, 0.2775], ["Ti", 0.1621, 0.8478, 0.0232], ["O", 0.9713, 0.5723, 0.2979], ["Y", 0.2876, 0.206, 0.6415], ["O", 0.8981, 0.7861, 0.3012], ["Y", 0.9784, 0.1734, 0.2272], ["Y", 0.122, 0.5202, 0.1592], ["O", 0.4782, 0.0484, 0.9462], ["O", 0.4118, 0.2541, 0.0196], ["O", 0.0387, 0.8531, 0.9194], ["O", 0.117, 0.5906, 0.469], ["O", 0.5308, 0.0372, 0.4739], ["O", 0.0921, 0.4308, 0.812], ["O", 0.6784, 0.8711, 0.3397], ["Y", 0.5293, 0.6184, 0.9064], ["Y", 0.7255, 0.5625, 0.5437], ["O", 0.9633, 0.5374, 0.0526], ["O", 0.2317, 0.4172, 0.0299], ["O", 0.5553, 0.4153, 0.8958], ["Y", 0.2973, 0.6488, 0.3897], ["O", 0.7726, 0.9345, 0.9337], ["O", 0.6157, 0.4011, 0.1671], ["O", 0.6169, 0.7865, 0.8241], ["O", 0.35, 0.5883, 0.5665], ["Ti", 0.5215, 0.199, 0.9114], ["Ti", 0.4764, 0.1864, 0.4082], ["Y", 0.4188, 0.4078, 0.1371], ["O", 0.1864, 0.1355, 0.2141], ["O", 0.0658, 0.931, 0.1267], ["Y", 0.4407, 0.9, 0.8234], ["O", 0.8625, 0.7834, 0.0518], ["O", 0.8449, 0.4238, 0.8425], ["Ti", 0.7529, 0.7699, 0.9099], ["O", 0.6834, 0.0399, 0.6706], ["O", 0.9574, 0.0764, 0.9411], ["O", 0.8565, 0.7221, 0.7991], ["O", 0.6387, 0.2217, 0.3619], ["O", 0.9487, 0.941, 0.7001], ["Y", 0.9709, 0.5795, 0.8679], ["Y", 0.6731, 0.8856, 0.5549], ["Y", 0.9861, 0.0618, 0.5355], ["O", 0.8763, 0.2013, 0.6713], ["O", 0.4625, 0.7964, 0.9958], ["O", 0.062, 0.6691, 0.7094], ["O", 0.7717, 0.4463, 0.3883], ["Ti", 0.0296, 0.7077, 0.3863], ["Y", 0.7264, 0.3923, 0.9958], ["Y", 0.8383, 0.6396, 0.1672], ["Y", 0.101, 0.0247, 0.8151], ["O", 0.3142, 0.1133, 0.4517], ["O", 0.485, 0.8484, 0.6183], ["O", 0.1668, 0.3472, 0.5205], ["O", 0.2126, 0.6948, 0.0554], ["O", 0.1206, 0.1203, 0.6506], ["O", 0.3103, 0.3904, 0.7485], ["O", 0.5777, 0.5738, 0.6872], ["O", 0.3331, 0.0098, 0.678], ["O", 0.3031, 0.8609, 0.4453], ["Y", 0.3042, 0.0927, 0.0483], ["Ti", 0.8527, 0.3607, 0.6972], ["Ti", 0.9523, 0.7803, 0.6564], ["Y", 0.1897, 0.9497, 0.2963], ["O", 0.4138, 0.2537, 0.2757], ["O", 0.8477, 0.0154, 0.1753], ["O", 0.7142, 0.6145, 0.9816], ["O", 0.0261, 0.8202, 0.5103], ["O", 0.6657, 0.6331, 0.25], ["O", 0.4287, 0.5859, 0.0698], ["Ti", 0.5868, 0.7383, 0.3238], ["Ti", 0.9196, 0.9388, 0.031], ["O", 0.3919, 0.7005, 0.7783], ["Ti", 0.8429, 0.9348, 0.3161], ["O", 0.0721, 0.3492, 0.2594], ["Y", 0.9783, 0.4136, 0.4196], ["Y", 0.7942, 0.0818, 0.8207], ["O", 0.7025, 0.3637, 0.6311], ["O", 0.1521, 0.7431, 0.2917], ["O", 0.2032, 0.192, 0.8885], ["O", 0.91, 0.2257, 0.4162]]}, "structure_after_r2scan": {"lattice_angstrom": [[11.836, 0.131, -0.074], [0.131, 10.727, -0.07], [-0.074, -0.07, 11.279]], "sites_fractional": [["Ti", 0.6949, 0.3954, 0.2686], ["Ti", 0.3669, 0.7309, 0.1004], ["Ti", 0.2344, 0.3513, 0.8927], ["Y", 0.1873, 0.5204, 0.6509], ["Y", 0.2447, 0.2858, 0.355], ["O", 0.4319, 0.7062, 0.259], ["O", 0.6801, 0.2014, 0.9156], ["Ti", 0.4653, 0.6865, 0.6305], ["O", 0.9087, 0.4841, 0.6186], ["O", 0.8102, 0.3953, 0.1699], ["O", 0.4398, 0.2977, 0.5107], ["O", 0.2319, 0.9406, 0.9241], ["O", 0.5753, 0.682, 0.4714], ["Ti", 0.3957, 0.9674, 0.5353], ["O", 0.8005, 0.003, 0.4117], ["O", 0.0677, 0.0211, 0.3697], ["O", 0.7964, 0.7454, 0.577], ["O", 0.2953, 0.8991, 0.1401], ["Y", 0.7586, 0.2102, 0.4976], ["O", 0.4886, 0.1915, 0.7497], ["Y", 0.5028, 0.381, 0.6841], ["O", 0.2883, 0.4749, 0.2811], ["Ti", 0.1534, 0.8502, 0.0369], ["O", 0.9705, 0.5717, 0.3152], ["Y", 0.2655, 0.1979, 0.6456], ["O", 0.9, 0.7925, 0.3035], ["Y", 0.0124, 0.1483, 0.2385], ["Y", 0.1202, 0.5172, 0.1728], ["O", 0.4703, 0.0567, 0.9552], ["O", 0.3858, 0.2747, 0.9811], ["O", 0.0236, 0.8369, 0.9404], ["O", 0.124, 0.5965, 0.4769], ["O", 0.5259, 0.0301, 0.4528], ["O", 0.1187, 0.4443, 0.8204], ["O", 0.6588, 0.8461, 0.3015], ["Y", 0.5278, 0.6171, 0.9021], ["Y", 0.7256, 0.5618, 0.5564], ["O", 0.9798, 0.5766, 0.0636], ["O", 0.2153, 0.403, 0.0465], ["O", 0.5525, 0.4054, 0.8797], ["Y", 0.294, 0.6431, 0.3941], ["O", 0.7907, 0.9337, 0.9172], ["O", 0.5909, 0.3773, 0.1464], ["O", 0.6171, 0.7939, 0.8465], ["O", 0.358, 0.5811, 0.5666], ["Ti", 0.5206, 0.2097, 0.9014], ["Ti", 0.4907, 0.1918, 0.3962], ["Y", 0.4041, 0.3987, 0.1342], ["O", 0.206, 0.139, 0.2114], ["O", 0.0656, 0.9571, 0.1269], ["Y", 0.4463, 0.9075, 0.8235], ["O", 0.8167, 0.8084, 0.0884], ["O", 0.8599, 0.4172, 0.8652], ["Ti", 0.7488, 0.7666, 0.922], ["O", 0.713, 0.06, 0.6275], ["O", 0.9499, 0.0858, 0.9355], ["O", 0.8478, 0.705, 0.809], ["O", 0.6322, 0.249, 0.356], ["O", 0.9356, 0.939, 0.7121], ["Y", 0.9862, 0.5802, 0.876], ["Y", 0.6719, 0.9006, 0.5237], ["Y", 0.9817, 0.0382, 0.532], ["O", 0.8921, 0.2108, 0.6718], ["O", 0.4506, 0.7966, 0.9937], ["O", 0.056, 0.6772, 0.7163], ["O", 0.7759, 0.4221, 0.4201], ["Ti", 0.0322, 0.7156, 0.3917], ["Y", 0.7154, 0.3901, 0.9902], ["Y", 0.8412, 0.6275, 0.1746], ["Y", 0.0881, 0.0203, 0.8183], ["O", 0.3116, 0.1012, 0.456], ["O", 0.5081, 0.8587, 0.6245], ["O", 0.1666, 0.3461, 0.5332], ["O", 0.2115, 0.6895, 0.0642], ["O", 0.1168, 0.0918, 0.6462], ["O", 0.3184, 0.3839, 0.7476], ["O", 0.5738, 0.5768, 0.6854], ["O", 0.3401, 0.0062, 0.6805], ["O", 0.3276, 0.842, 0.457], ["Y", 0.3036, 0.0945, 0.0432], ["Ti", 0.8505, 0.3673, 0.7122], ["Ti", 0.9331, 0.7742, 0.668], ["Y", 0.2255, 0.9566, 0.3129], ["O", 0.4117, 0.2318, 0.2639], ["O", 0.86, 0.0372, 0.17], ["O", 0.7051, 0.6074, 0.9929], ["O", 0.0044, 0.8193, 0.5211], ["O", 0.6709, 0.5781, 0.2681], ["O", 0.4182, 0.5733, 0.0497], ["Ti", 0.5788, 0.7059, 0.3141], ["Ti", 0.9166, 0.9483, 0.0265], ["O", 0.3984, 0.7081, 0.771], ["Ti", 0.8045, 0.9175, 0.2702], ["O", 0.0788, 0.3435, 0.2777], ["Y", 0.9863, 0.4091, 0.4373], ["Y", 0.7938, 0.0851, 0.7996], ["O", 0.7047, 0.3665, 0.6476], ["O", 0.153, 0.7508, 0.3017], ["O", 0.1997, 0.1886, 0.8711], ["O", 0.9271, 0.2147, 0.421]]}, "run_times": ["r²SCAN and HSE06 on the channel's crystal in our DFT code (8 atoms): 40 s on 16 vCPUs (AMD EPYC).", "melt, quench and vibrations of the glass with PET-MAD, 6 runs (100 atoms): 2,021 to 2,573 s each on 4 vCPUs (AMD EPYC).", "r²SCAN relaxation of the glass in our DFT code, 6 runs (100 atoms): 117 to 569 s each on 16 vCPUs (AMD EPYC, Intel Xeon).", "levels of the glass in our DFT code, once with HSE06 and twice with dielectric-dependent PBE0, 6 runs (100 atoms): 233 to 410 s each on 16 vCPUs (AMD EPYC, Intel Xeon).", "melt and quench of the insulator on the channel with PET-MAD, 10 runs (220 atoms): 956 to 1,367 s each on 16 vCPUs (AMD EPYC).", "r²SCAN relaxation of the stack in our DFT code, 10 runs (220 atoms): 163 to 294 s each on 16 vCPUs (AMD EPYC, Intel Xeon)."]}